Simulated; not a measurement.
{"formula": "Mg14VZn", "space_group": "Amm2", "property": "Bader charges", "method": {"name": "r²SCAN, with Bader's analysis of the density", "program": "our DFT code", "known_error": "In our tests on over 100 crystals, our DFT code's and VASP's mean charges of an element differed by 0.01 e in the median, and by about 0.3 e at most, in perchlorates, where our DFT code's match a calculation with all the electrons."}, "notes": ["A Bader charge is not an oxidation state: in a salt it's usually smaller, and in an alloy it also counts how the atoms share the space.", "Our own script averages the atoms' charges, and gives any maximum of the density on a bond between two like atoms of a non-metal or metalloid to those atoms.", "Electrons between the atoms, as in an electride, count as an atom's unless the density has a maximum there.", "The remaining notes are on the crystal's structure and ground state.", "r²SCAN can give a metal moments that are too large, or that the real one lacks, and can choose the wrong order."], "caution": "Some of these results are doubtful; see the notes after them.", "values": {"mean_charges_e": {"Mg": null, "V": -3.56, "Zn": -2.11}, "mean_basin_volumes_Å3": {"Mg": 14.2, "V": 54.0, "Zn": 37.2}, "electrons_outside_the_atoms_per_formula_unit": null}, "structure": {"cell": {"a": 10.03, "b": 6.282, "c": 10.824}, "sites": [["Mg", "2a", 0, 0, 0.0008], ["Mg", "2a", 0, 0, 0.5], ["Mg", "4c", 0.2547, 0, 0.1674], ["Mg", "4c", 0.2519, 0, 0.6662], ["Mg", "4d", 0, 0.2495, 0.2524], ["Mg", "4e", 0.5, 0.2469, 0.747], ["Mg", "8f", 0.263, 0.25, 0.4216], ["V", "2b", 0.5, 0, 0.5009], ["Zn", "2b", 0.5, 0, -0.0003]], "relaxed_in": "r²SCAN", "starting_structure": "a calculated one from the Alexandria database"}, "ground_state": {"method": "r²SCAN", "program": "our DFT code", "energy_above_hull_meV_per_atom": 57, "magnetic_order": "antiferromagnetic"}, "notes_on_the_results": {"notes": ["The density has maxima away from the nuclei, whose 5.27 electrons per formula unit belong to no atom.", "Some are so faint that a small change of the density could remove them. Mg has +0.78 e with them and about +0.41 without, so its charge is not settled.", "The basins leave out 15% of the cell, where the density is under 0.001 electrons per bohr³ or belongs to no atom.", "The remaining notes are on the crystal's structure and ground state.", "A non-collinear magnetic order, of which none was calculated, is likely to be lower.", "In its magnetic order, a distortion shifts atoms by up to 0.01 Å, which is averaged out in the structure that is given."]}, "run_times": {"this_property": ["Our DFT code, r²SCAN single point with Bader charges (32 atoms, 324 k-points, spin-polarised): 11 min on 16 vCPUs (Intel Xeon)."]}}